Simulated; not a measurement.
{"formula": "Rb3LuSb2O6", "space_group": "P-3m1", "property": "spin–orbit splittings at the band edges", "method": {"name": "r²SCAN with spin–orbit coupling", "program": "dft", "known_error": "In our tests on 11 semiconductors with no atom heavier than tellurium, r²SCAN's split-off energies were typically 5% under the measured ones (in Carrier and Wei, arXiv:cond-mat/0403409), while its gaps are usually too narrow, and its spin splittings have had only one test against measurement (Sakano et al., arXiv:1205.3005)."}, "notes": ["The bands, and so the gap, were made self-consistent with spin–orbit coupling, with no atom moved.", "The crystal has an inversion, which with time reversal keeps every level twofold, so no band's spins are split.", "r²SCAN puts lutetium's filled 4f level too high, so it may form the valence top here or mix into it, where a real crystal's doesn't.", "The remaining notes are on the crystal's structure and ground state.", "The gap in r²SCAN is typically 20 to 30% too narrow, by our tests."], "values": {"r²SCAN_gap_without_the_coupling_eV": 3.03, "r²SCAN_gap_with_the_coupling_eV": 3.01, "valence_top_at": "Γ", "conduction_bottom_at": "K", "valence_spin_splitting_meV": 0, "valence_spin_splitting_coefficient_α_eV_Å": 0, "conduction_spin_splitting_meV": 0, "conduction_spin_splitting_coefficient_α_eV_Å": 0}, "structure": {"cell": {"a": 6.077, "c": 7.424}, "sites": [["Rb", "1a", 0, 0, 0], ["Rb", "2d", "1/3", "2/3", 0.3409], ["Lu", "1b", 0, 0, 0.5], ["Sb", "2d", "1/3", "2/3", 0.8], ["O", "6i", 0.1712, 0.8288, 0.6768]], "relaxed_in": "r²SCAN", "starting_structure": "a guess, made by putting other elements into another crystal's structure, and relaxing or resizing it with learned potentials"}, "ground_state": {"method": "r²SCAN", "program": "dft", "energy_above_hull_meV_per_atom": 0, "magnetic_order": "none"}, "notes_on_the_results": {"notes": ["Without the coupling, neither edge is a threefold level that lies clear of the other bands, so no split-off energy is given."]}, "run_times": {"this_property": ["r²SCAN+SOC single point with band energies (12 atoms, 36 k-points, with a search for the band edges over many further k-points): 23 s on 16 vCPUs (Intel Xeon)."]}}